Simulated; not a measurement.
{"film": "amorphous In–Ga–Zn oxide (In:Ga:Zn = 2:1:2)", "defect": "one added H", "series": "Added H atoms in amorphous In–Ga–Zn oxide (In:Ga:Zn = 2:1:2), from site to site", "method": "Plane-wave PAW DFT in our DFT code, at the one k-point (¼, ¼, ¼) and at the film's own fixed lattice. r²SCAN found the structures, with the middle of a smooth cutoff at 330 eV in the searches and then at 540 eV. HSE06, DD-PBE0 and HISS are single points at those structures, at 510 eV. DD-PBE0 has 1/ε∞ = 0.265 of exact exchange, by the film's calculated ε∞, and HISS is a double range-separated hybrid. An even number of electrons was relaxed without spin, and then tested for a lower magnetic state in r²SCAN, but in the hybrids only at saddles with a narrow gap. \"HSE06, relaxed\" is no single point, but has each structure converged again in HSE06. At each charge DFT relaxed starting structures about the site, and for a full shell that stayed there a learned potential proposed more. The lowest form at the site was taken, which needn't be the lowest in the cell. Where hops were searched, it then settled, step by step, into any lower minimum that it reaches with its electrons kept, either over less than 0.2 eV or, if that minimum is no hop away, by a way no higher than its lowest hop. Values are for the settled form unless they say otherwise. H was searched throughout one sphere, of radius 3.5 Å about an O, so its forms lie at different places. At +1 it's a hydroxyl. At −1 it was searched as H⁻ on metal, and separately as a hydroxyl beside two electrons that metals trap within 4.2 Å of the H, and a level takes the lower of those in each method unless it says otherwise. That second search mostly began by drawing two metals together as the O between them made way. It had no learned potential, hops or settling, so how fast its form arises is unknown, and charge 0 wasn't started from it. A formation energy has the Fermi level at the conduction edge, counts O from ½O₂ and H from ½H₂ at rest, and has Kumagai and Oba's correction for a charge's images. A level (q/q′) is the Fermi level at which those charges tie. Levels are counted from the same method's conduction edge in the perfect cell, with its atoms at rest, so a negative one is in the gap and a positive one in the band. That edge is at Γ, from a 2×2×2 mesh. Electrons that spread over more than a quarter of the atoms are the band's, and give no value. Atoms' shares and charges, lengths and harmonic wavenumbers are r²SCAN's. A free energy adds the ideal gas and three modes for each atom that comes or goes, and no other change in the film's vibrations or edges. To see whether the glass itself had relaxed, each full shell's form was undone, with any missing O put back in the best of up to 25 holes. A form one hop away wasn't, and may include such a gain. It's the end of one of the lowest few hops, and others may end lower. In, Ga and Zn count as bonded to O within 2.65, 2.35 and 2.5 Å, and to H within 2.45, 2.2 and 2.25. A bond to O is broken or made if it passes that by 0.15 Å on both sides. Coordinates are in Å from the O, the vacant site, the H or the middle of two H.", "film's_making": "The film is modelled by 7 cubic, periodic and stoichiometric cells of 161 atoms, with no surface and no hydrogen of their own. A learned potential cooled each from a melt, at 10 K/ps from 1,900 to 700 K, at no pressure. 1 more of this film's cells was dropped for beginning to crystallise. r²SCAN relaxed the cells to zero pressure, though a cube keeps a shear stress of about 1 GPa, and aged them: it put a vacancy (neutral, and +2) or a proton at each O, or a hydride beside each metal atom, relaxed, undid that and relaxed again, and kept any form that was over 0.04 eV lower with no O–O or metal–metal bond. A wider search can still find lower ones. A sputtered or ALD film isn't made so, and its structure may differ.", "known_errors": "At 34 sites r²SCAN's search was repeated with twice the effort and another seed. Of their 60 forms, 49 kept their energy within 0.05 eV. Seven came out lower, by up to 0.4 eV (about 30% of r²SCAN's gap), and four higher, by up to 0.75. Forms in five compositions were relaxed again in cells eight times as large, in r²SCAN at the lower cutoff and with no new search. Some bare vacancies then gave their electrons to the band, and fell by 0.4 to 1.5 eV (30% of r²SCAN's gap or more), so the small cell can hold forms that a film wouldn't. They were all three neutral ones whose filled level lay within 0.3 eV of the conduction edge, three of 13 from there to 0.7, and seven of nine at +1 within 0.6, but none of 13 deeper forms. With electrons kept at the defect, 39 levels moved by 0.05 eV (root mean square; 4% of that gap), and 81 formation energies by 0.06, but 20 others, in which more than five atoms move over 0.5 Å, by 0.18 (15%). At the same structures, 16 r²SCAN levels differed in VASP by 0.04 eV, and 40 formation energies by 0.07 (root mean squares; 3 and 5% of the gap). From each method's conduction edge, 29 levels lay on average 0.57 eV higher in r²SCAN than in the RPA with G₀W₀'s edge, and 0.40 higher in HSE06 (19 and 14% of G₀W₀'s gap). DD-PBE0's and HISS's differed from the RPA's by 2 and 5% of it (root mean squares), though their gaps are 17% wider. Those tests were made before the hydroxyl was searched at −1. With about twice the starts its energy stayed within 0.05 eV at 17 of 24 sites, fell at six, by up to 0.3 eV (about 25% of r²SCAN's gap), and rose at one, by 0.4. A site then also starts from the whole cell's other minima, which lowered about one in eight, by a median of 0.3 eV and up to 1.2. Others may be missed by as much. In cells eight times as large, 20 forms with two electrons trapped beside one H were relaxed again too. Five of the nine whose filled level lay over r²SCAN's conduction edge or within 0.3 eV of it gave them to the band, but none of 11 deeper ones. With their electrons kept, their levels moved by 0.05 eV (root mean square; 3% of r²SCAN's gap). With the hydroxyl, 13 r²SCAN levels differed in VASP by 0.02 eV (2% of the gap), and 11 lay on average 0.57 eV over the RPA's, HSE06's 0.36 over, DD-PBE0's 0.04 under and HISS's 0.06 over (19, 12, 1 and 2% of G₀W₀'s gap). The correction for images puts its whole charge at the H, which by a model of two point charges lowers its level by about 0.02 eV.", "lab_check": "We found no measured thermodynamic level or formation energy of this defect in an amorphous film, so those and their trends with composition are unchecked. r²SCAN and HSE06 make H a shallow donor in crystalline ZnO, In₂O₃ and β-Ga₂O₃, as H or muonium is observed to be, while DD-PBE0 and HISS put its (+1/−1) level 0.3 eV under β-Ga₂O₃'s conduction edge. In dense amorphous InGaZnO₄ each method makes the lowest H⁺ stabler than the lowest H⁻ up to the conduction edge, in all eight cells, and in HSE06 no neutral atom was stable at any of 58 sites, as measured carriers and muons imply. A hydroxyl beside two trapped electrons, which was searched after that check, is stabler than the cell's lowest H⁺ at the edge in one of them in DD-PBE0 and HISS, and in none in r²SCAN or HSE06. With no bar set, H⁻'s filled level there (at the 50 or so sites where it stood out from the valence band) was on average 27% shallower in HSE06 than a measured state that grows with H but may be OH's, and 3 to 6% deeper in HISS and DD-PBE0. Five of hydrogen's harmonic wavenumbers in crystalline ZnO and In₂O₃ were 5.3% from measured ones in r²SCAN (root mean square, with the stretches' anharmonicity taken out), which just misses our bar of 5%. HSE06's gap of amorphous InGaZnO₄ is 21% under measured ones, and DD-PBE0's and HISS's are 8 to 9% over.", "cell": {"atoms": "In28 Ga14 Zn28 O91", "side_Å": 12.71, "film's_density_g/cm³": 6.03}, "site": "cell 2, site 106, an O that was chosen at random, apart from its cell's others", "cell's_gap_eV": {"r²SCAN": 1.16, "HSE06": 2.25, "DD-PBE0": 3.09, "HISS": 3.15, "HSE06, relaxed": 2.33}, "calculated_static_permittivity_in_the_correction": 13.2, "charges": [{"charge": "+1", "starting_structures": "52, of which 10 went to another place or bonding", "hydrogen_is": "a hydroxyl", "hydrogen": [{"nearest_O_Å": 0.987, "next_O_Å": 1.91, "between_those_O_Å": 2.89, "nearest_O's_metals": "Zn at 2.05 Å (5 O), In at 2.16 Å (6 O)", "Bader_charge_e": 0.6}], "from_the_chosen_site_Å": 2.86, "film's_change": {"furthest_move": "Zn by 1.60 Å", "move_over_0.5_Å": "2 Zn, 4 O and 1 In", "bonds_broken": "2 In–O, 2 Ga–O and 2 Zn–O", "bonds_made": "1 In–O and 2 Zn–O"}, "atoms_within_3.5_Å_xyz": "H 0.00 0.00 0.00; O 0.66 -0.01 -0.73; O -1.27 0.07 1.42; Zn -0.34 -0.95 -2.25; In 2.13 1.53 -0.37; O -1.22 -2.31 -0.92; O -1.81 0.64 -2.26; In -1.02 2.13 1.82; O 1.19 -0.03 2.78; O 1.58 -2.44 0.88; In -2.59 -1.46 0.81; O -1.50 2.71 -0.17; O 1.06 2.72 1.05; Ga 2.34 -1.03 1.79; Zn -0.58 -0.94 2.95; Zn -0.29 1.83 -2.62; Zn 2.01 -2.48 -1.13; O 1.01 2.90 -1.64; O 3.40 0.09 0.77", "H's_wavenumbers_cm⁻¹": [3320, 1143, 795], "formation_energy_eV": {"r²SCAN": -1.0, "HSE06": -0.88, "DD-PBE0": -0.54, "HISS": -0.76, "HSE06, relaxed": -0.84}, "of_which_the_images'_correction_in_r²SCAN_eV": 0.08}, {"charge": "0", "searched_without": "any start from the hydroxyl beside trapped electrons, which with one electron may be a form too, and the lowest", "starting_structures": "2, of which 1 trapped their charge elsewhere in the film and 1 gave electrons to the conduction band", "no_form": "r²SCAN found none here, and the hybrids weren't tried."}, {"charge": "−1", "searched_as": "H⁻ on metal", "starting_structures": "45, of which 6 went to another place or bonding and 7 gave electrons to the conduction band", "hydrogen_is": "H on metal", "hydrogen": [{"nearest_O_Å": 2.509, "its_metals": "Zn at 1.64 Å (3 O), In at 2.05 Å (4 O)", "Bader_charge_e": -0.44}], "from_the_chosen_site_Å": 4.06, "film's_change": {"furthest_move": "Zn by 1.02 Å", "move_over_0.5_Å": "1 Zn", "bonds_broken": "1 Zn–O"}, "atoms_within_3.5_Å_xyz": "H 0.00 0.00 0.00; Zn -1.41 0.13 0.82; In 1.27 -0.26 1.58; O 1.99 -1.53 0.03; O -0.58 0.39 2.59; Zn 1.80 -1.07 -1.91; O 1.97 1.96 -1.00; O 1.67 1.77 1.78; O -2.82 -1.06 0.24; O -1.71 -0.56 -2.47; O -2.59 1.60 0.32; Zn 1.37 3.16 0.40", "H's_wavenumbers_cm⁻¹": [1518, 943, 503], "highest_filled_Kohn–Sham_level_with_over_8%_on_H,_where_near_or_over_the_valence_edge_eV": {"r²SCAN": -0.71, "HSE06": -1.68, "DD-PBE0": -2.5, "HISS": -2.47, "HSE06, relaxed": -1.75}, "formation_energy_eV": {"r²SCAN": 1.3, "HSE06": 1.12, "DD-PBE0": 0.75, "HISS": 0.66, "HSE06, relaxed": 1.08}, "of_which_the_images'_correction_in_r²SCAN_eV": 0.11, "a_lower_form_one_hop_away": {"hop": "H moves among the metals", "barrier_in_r²SCAN_eV": 0.66, "formation_energy_eV": {"r²SCAN": 1.2, "HSE06": 1.07, "DD-PBE0": 0.7, "HISS": 0.67, "HSE06, relaxed": 1.06}}, "to_add_for_a_free_energy_eV": {"for its H, against 0.05 bar of H₂": {"100 °C": 0.3, "250 °C": 0.42}}}, {"charge": "−1", "searched_as": "a hydroxyl beside two trapped electrons", "starting_structures": "94, of which 54 gave electrons to the conduction band, 14 went to another place or bonding and 3 trapped their charge elsewhere in the film", "hydrogen_is": "a hydroxyl", "hydrogen": [{"nearest_O_Å": 0.967, "next_O_Å": 2.35, "between_those_O_Å": 2.73, "nearest_O's_metals": "Zn at 2.08 Å (5 O), In at 2.29 Å (4 O)", "Bader_charge_e": 0.55}], "trapped_electrons": {"of_the_highest_filled_level": "In with 4 O has 23% (and gains 0.71 e), Zn with 3 O has 16% (and gains 0.29 e)", "closest_of_those_metals": "In–Zn at 2.55 Å, against 3.36 in the perfect film"}, "from_the_chosen_site_Å": 3.06, "film's_change": {"furthest_move": "O by 1.88 Å", "move_over_0.5_Å": "4 O, 2 Zn, 2 In and 1 Ga", "bonds_broken": "2 In–O, 1 Ga–O and 3 Zn–O", "bonds_made": "2 In–O and 2 Zn–O"}, "atoms_within_3.5_Å_xyz": "H 0.00 0.00 0.00; O -0.09 0.53 -0.80; O -0.99 -2.05 -0.60; Zn 1.42 -0.12 -2.08; O -2.01 0.22 1.59; In 0.83 2.55 -0.24; Ga -1.53 -0.94 -2.01; O 0.54 -1.98 1.90; Ga -2.65 1.25 0.13; O 1.93 -1.81 -1.35; Ga -0.78 0.97 2.77; In 0.86 -2.96 0.03; O -2.88 -0.07 -1.12; O 2.49 1.32 -1.37; Zn -2.40 -1.75 1.03; O -1.57 2.74 0.17; O -0.65 0.02 -3.30", "H's_wavenumbers_cm⁻¹": [3732, 799, 676], "trapped_electrons'_Kohn–Sham_level_eV": {"r²SCAN": 0.01, "HSE06": -0.51, "DD-PBE0": -1.25, "HISS": -0.94, "HSE06, relaxed": -0.68}, "formation_energy_eV": {"r²SCAN": 1.06, "HSE06": 0.77, "DD-PBE0": 0.42, "HISS": 0.4, "HSE06, relaxed": 0.72}, "of_which_the_images'_correction_in_r²SCAN_eV": 0.08, "relaxed_at_+1,_in_r²SCAN_at_the_lower_cutoff": {"over_the_form_given_at_+1_eV": 0.28, "film's_furthest_atom_from_its_first_place_Å": 1.39}}], "level_(+1/−1)_from_the_conduction_edge_eV": {"r²SCAN": 1.03, "HSE06": 0.83, "DD-PBE0": 0.48, "HISS": 0.58, "HSE06, relaxed": 0.78}, "that_level_with_each_form_at_−1_eV": {"searched as H⁻ on metal": {"r²SCAN": 1.15, "HSE06": 1.0, "DD-PBE0": 0.65, "HISS": 0.71, "HSE06, relaxed": 0.96}, "searched as a hydroxyl beside two trapped electrons": {"r²SCAN": 1.03, "HSE06": 0.83, "DD-PBE0": 0.48, "HISS": 0.58, "HSE06, relaxed": 0.78}}, "that_level_with_the_lower_forms_one_hop_away_eV": {"r²SCAN": 1.03, "HSE06": 0.83, "DD-PBE0": 0.48, "HISS": 0.58, "HSE06, relaxed": 0.78}, "stable_charge_at_the_conduction_edge,_before_any_hop": {"r²SCAN": "+1", "HSE06": "+1", "DD-PBE0": "+1", "HISS": "+1", "HSE06, relaxed": "+1"}, "those_methods_agree_on_it": true, "notes": ["At charge +1, the film doesn't go back once the defect is undone, but in r²SCAN stays 0.47 eV over where it began.", "In the first form at −1, it settled outside the places or the bonding that were searched, and the values are for where it went.", "In the second form at −1, in r²SCAN, the highest filled level lies over the conduction edge or within 0.3 eV of it, so in a larger cell the band may take its electrons.", "In the second form at −1, the film doesn't go back once the defect is undone, but in r²SCAN stays 0.72 eV over where it began."], "note_on_the_runs": "A run of rough relaxations has up to four, with the time of all and the steps of the longest.", "run_times": ["rough r²SCAN relaxations of a search, in our DFT code, 33 runs (161 to 162 atoms): 48 to 542 s each on 8 vCPUs (AMD EPYC, Intel Xeon).", "relaxations with a learned potential, and not DFT, 2 runs (162 atoms): 7 s each on one shared H100.", "rough r²SCAN relaxations of a search, in our DFT code, 29 runs (161 to 162 atoms): 61 to 2,312 s each on 4 vCPUs (AMD EPYC, Intel Xeon).", "r²SCAN relaxation and single point, in our DFT code, 5 runs (161 to 162 atoms): 161 to 279 s each on 8 vCPUs (AMD EPYC, Intel Xeon).", "single points in HSE06, DD-PBE0, HISS, with the search for lower states, in our DFT code, 2 runs (162 atoms): 41 to 42 s each on one H100.", "HSE06 relaxation and single point, in our DFT code, 2 runs (162 atoms): 24 to 30 s each on one H100.", "r²SCAN force constants by finite differences, in our DFT code, 3 runs (162 atoms): 259 to 1,180 s each on 8 vCPUs (AMD EPYC, Intel Xeon).", "single points in HSE06, DD-PBE0, HISS, with the search for lower states, in our DFT code, 2 runs (161 to 162 atoms): 35 to 36 s each on one H200.", "HSE06 relaxation and single point, in our DFT code, 2 runs (161 to 162 atoms): 20 to 22 s each on one H200.", "the molecule H₂ in each method, in our DFT code (2 atoms): 104 s on one H200.", "r²SCAN relaxation and single point, in our DFT code (161 atoms): 11 s on one H200.", "single points in r²SCAN, HSE06, DD-PBE0, HISS, with the search for lower states, in our DFT code (161 atoms): 107 s on one H200.", "single points in HSE06, with the search for lower states, in our DFT code (161 atoms): 33 s on one H200."]}